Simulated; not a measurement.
{"formula": "HgCr5Se8", "space_group": "C2/m", "property": "orbital make-up of the electronic states", "method": {"name": "r²SCAN, with Löwdin's projections of the states", "program": "our DFT code", "known_error": "In our tests on 61 crystals, our DFT code and VASP agreed within 0.05 eV on a centre and 1 point on a share nine times in ten, but another choice of orbitals often changes a share by 10 to 60% of itself, and typically moves a centre by 0.1 eV, or by 0.3 for an early metal's d and 0.7 for a metal's p."}, "notes": ["Our DFT code projects the states on free atoms' orbitals, made orthogonal by Löwdin's method, and our own script averages over energy, so counts and shares are approximate.", "A shell's centre is the mean energy of the middle 80% of its filled states, over all its element's atoms, and its marks are the means around their 10% and 90% points. Its count includes its share of the bonds, so a formally empty shell has one too.", "Energies are from the Fermi level, and states are counted down to −17 eV. A shell may have gaps between its marks, so its centre is a mean and needn't be a level. Weight in a distant band can pull a mark far out, and the centre too.", "Densities of states are of both spins, and are converged to about 5%, except beside narrow peaks and in dips. Those at the Fermi level are averaged over about 0.1 eV, so beside a steep edge they take in its tail.", "The rest of the states lies in shells that aren't named, such as most elements' outer s, or in no orbital, as between the atoms. Most metals' empty p shells aren't projected on, so their neighbours' counts and shares take in part of that weight.", "These states are calculated without spin–orbit coupling, which would split Hg 5d and Se 4p.", "The remaining notes are on the crystal's structure and ground state.", "Without a U, r²SCAN can turn an insulating sulfide or selenide with moments into a metal, as r²SCAN did GaV₄S₈ in our tests, though most such metals had no gap in HSE06 either.", "r²SCAN can give a metal moments that are too large, or that the real one lacks, and can choose the wrong order.", "r²SCAN's large moments on Cr made several metals' volumes over 5% too large in our tests."], "structure": {"cell": {"a": 18.93, "b": 3.631, "c": 9.044, "beta": 104.45}, "sites": [["Hg", "2a", 0, 0, 0], ["Cr", "2d", 0, 0.5, 0.5], ["Cr", "4i", 0.157, 0, 0.476], ["Cr", "4i", 0.2046, 0, 0.839], ["Se", "4i", 0.0751, 0, 0.6557], ["Se", "4i", 0.2619, 0, 0.3432], ["Se", "4i", 0.3296, 0, 0.0062], ["Se", "4i", 0.4141, 0, 0.6754]], "relaxed_in": "r²SCAN", "starting_structure": "a calculated one from the Alexandria database"}, "values": {"filled_shells": {"Hg 5d": {"electrons_per_atom": 10.0, "centre_eV": -5.03, "lower_mark_eV": -5.2, "upper_mark_eV": -4.7}, "Cr 3d": {"electrons_per_atom": 4.8, "centre_eV": -2.15, "lower_mark_eV": -4.7, "upper_mark_eV": -0.8}, "Se 4p": {"electrons_per_atom": 4.6, "centre_eV": -2.92, "lower_mark_eV": -4.9, "upper_mark_eV": -0.9}}, "states_at_the_fermi_level_per_eV_per_atom": 0.29, "mean_states_per_eV_per_atom_in_ranges_from_the_fermi_level": {"−1.5 to 0 eV": 0.8, "−0.3 to 0 eV": 0.33, "0 to 0.3 eV": 0.21, "0 to 1.5 eV": 0.17}, "shares_at_the_fermi_level_percent": {"Se 4p": 62, "Cr 3d": 25, "the rest": 12}, "states_at_the_fermi_level_per_eV_per_atom_of_its_element": {"Hg 5d": 0.003, "Cr 3d": 0.21, "Se 4p": 0.32}}, "ground_state": {"method": "r²SCAN", "program": "our DFT code", "energy_above_hull_meV_per_atom": 40, "magnetic_order": "ferromagnetic"}, "notes_on_the_results": {"notes": ["Within 1.5 eV of the Fermi level the density of states, per eV and atom and averaged over about 0.1 eV, is highest (1.21) at −1.15 eV. Unaveraged, it is under 0.002, as in a gap or a very light band, from about +0.43 to +0.68 eV.", "The remaining notes are on the crystal's structure and ground state.", "The ground state's Fermi level lies about 0.4 eV below a gap of about 0.3 eV, with 1 hole between them for every 14 atoms."]}, "run_times": {"this_property": ["Our DFT code, r²SCAN single point with density of states (14 atoms, 400 k-points, 2,592-point k-mesh for the density of states, spin-polarised): 7.8 min on 16 vCPUs (Intel Xeon)."]}}